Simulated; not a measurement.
{"series": "Selective deposition: a layer of each inhibitor on amorphous Ta₂O₅ with 4.7 OH per nm²", "what_changes": "the inhibitor", "about": "These values are gathered from the members' own records, and the series may have further members that aren't given here. A pair of members is compared in the methods that have both. The methods disagree on it if two put it in opposite orders, each by more than any stated margin, and it's otherwise too close to tell if one is within that margin. Signs are counted likewise. A percentage is null where the mean size is within the margin. Agreement between methods doesn't show that they're right.", "quantities": [{"quantity": "the energy of adding the first molecule, in eV", "methods_and_checks": ["Plane-wave PAW DFT on slabs in the DFT code, with no zero-point terms. Learned potentials proposed the packings, r²SCAN+rVV10 relaxed them, and any other method is a single point on those. Each energy is that of its own equation, and the full layer is by our own criterion. A lower packing may exist. This method's transition states missed our check against measurements: r²SCAN+rVV10 put 18 of 19, mostly of small molecules on silicon and metals, lower against the gas than experiments do, and was off by 0.38 eV on average (76% of their mean size, or 3.7 decades in a rate at 250 °C), and rev-vdW-DF2 by 0.30 eV (59%). A second check judged r²SCAN+rVV10's mean errors by pass marks that we fixed beforehand. Its measurements are mostly of small molecules, and its desorptions mostly of weakly bound ones, near 200 K. The 55 free-energy barriers to desorption from metals were 22% off, mostly too high, which passes, but is no better than guessing one value for all (rev-vdW-DF2 was 30% off, mostly too low, and misses). Without Au and Ag r²SCAN+rVV10's error is 32%, which would miss. The 31 on bare oxides and graphite were 18% off, which passes (rev-vdW-DF2 was 29% off, and misses). The 20 prefactors of desorption were 1.5 decades off, mostly too high, which only just passes, but is no better than guessing one value for all. The 16 free-energy barriers to a first reaction on metals were 26% off, mostly too low, which misses (rev-vdW-DF2 was 26% off, mostly too low, and misses). The 14 free-energy barriers to a layer's decomposition on metals were 51% off, mostly too high, which misses, and is no better than guessing one value for all (rev-vdW-DF2 was 50% off, and misses). The worst was four times too high, in a perfect layer that left its fragments no free site, and 3 more layers gave no value. The 10 chances that a precursor reacts at a collision were 4.2 decades off, too high in 8, which misses, and is no better than guessing one value for all (rev-vdW-DF2 was 4.0 decades off, too high in 8, and misses). About half of those references are our estimates from the dose that saturates a face, whereas the calculation is for its best site. The 12 chances that H₂ or CH₄ reacts at a collision with a metal were 1.6 decades off, too high in 12, which passes (rev-vdW-DF2 was 1.0 decades off, too high in 10, and passes). The 43 full layers' densities were 27% off, which misses. On metals the outcome was right for 42 of 43 molecules that react on heating, and 18 of 27 that leave whole, which misses. Another 5 of its slowest cases hadn't ended. No rate was checked for a precursor of Mo, Ru or Hf, on a native oxide, or for any precursor on a layer. These are calculated steps on ideal slabs, and no forecast of whether or where a film grows, even where the methods agree. A rule that we built on such steps called 22 of 50 published cases of selective deposition rightly (44%), where always saying “no selectivity” gets 25."], "members": [{"member": "AcOH [acetic acid]", "note": "AcOH + OH* → C₂H₃O₂* + H₂O, up to 3.9 per nm².", "r²SCAN+rVV10": -0.51, "rev-vdW-DF2": -0.48, "optB88-vdW": -0.57, "HSE06-D3(BJ)": -0.61, "ωB97M-V": -0.53}, {"member": "BuPO₃H₂ [butylphosphonic acid]", "note": "BuPO₃H₂ + OH* → PC₄H₁₀O₃* + H₂O, up to 4.7 per nm². Its own record lists a doubt.", "r²SCAN+rVV10": -1.52, "rev-vdW-DF2": -1.37, "optB88-vdW": -1.64, "HSE06-D3(BJ)": -1.72, "ωB97M-V": -1.68}, {"member": "BuSH [butanethiol]", "note": "BuSH + OH* → C₄H₉S* + H₂O, up to 3.1 per nm². Its own record lists a doubt.", "r²SCAN+rVV10": -0.2, "rev-vdW-DF2": -0.18, "optB88-vdW": -0.34, "HSE06-D3(BJ)": -0.5, "ωB97M-V": -0.22}, {"member": "EtOH [ethanol]", "note": "EtOH + OH* → C₂H₅O* + H₂O, up to 4.7 per nm².", "r²SCAN+rVV10": -0.31, "rev-vdW-DF2": -0.31, "optB88-vdW": -0.37, "HSE06-D3(BJ)": -0.35, "ωB97M-V": -0.33}, {"member": "Si(nPr)(OMe)₃ [trimethoxy(propyl)silane]", "note": "Si(nPr)(OMe)₃ + H* → SiC₅H₁₃O₂* + CH₄O, up to 1.6 per nm².", "r²SCAN+rVV10": -1.3, "rev-vdW-DF2": -1.21, "optB88-vdW": -1.46, "HSE06-D3(BJ)": -1.56, "ωB97M-V": -1.37}, {"member": "SiMe₃(NMe₂) [(dimethylamino)trimethylsilane]", "note": "SiMe₃(NMe₂) + H* → SiC₃H₉* + C₂H₇N, up to 3.9 per nm².", "r²SCAN+rVV10": -1.2, "rev-vdW-DF2": -1.1, "optB88-vdW": -1.23, "HSE06-D3(BJ)": -1.3, "ωB97M-V": -1.21}, {"member": "aniline", "note": "aniline + OH* → C₆H₆N* + H₂O, up to 3.9 per nm². Its own record lists a doubt.", "r²SCAN+rVV10": 0.07, "rev-vdW-DF2": 0.13, "optB88-vdW": -0.04, "HSE06-D3(BJ)": -0.17, "ωB97M-V": -0.01}, {"member": "hexyne [3-hexyne]", "note": "hexyne + H* → C₆H₁₁*, up to 3.1 per nm². Its own record lists a doubt.", "r²SCAN+rVV10": -2.0, "rev-vdW-DF2": -1.87, "optB88-vdW": -2.09, "HSE06-D3(BJ)": -2.18, "ωB97M-V": -1.94}, {"member": "pyridine", "note": "pyridine → pyridine*, up to 1.6 per nm². Its own record lists a doubt.", "r²SCAN+rVV10": -1.49, "rev-vdW-DF2": -1.39, "optB88-vdW": -1.6, "HSE06-D3(BJ)": -1.55, "ωB97M-V": -1.54}]}, {"quantity": "the mean energy of adding a molecule, up to the full layer, in eV", "methods_and_checks": ["Plane-wave PAW DFT on slabs in the DFT code, with no zero-point terms. Learned potentials proposed the packings, r²SCAN+rVV10 relaxed them, and any other method is a single point on those. Each energy is that of its own equation, and the full layer is by our own criterion. A lower packing may exist. This method's transition states missed our check against measurements: r²SCAN+rVV10 put 18 of 19, mostly of small molecules on silicon and metals, lower against the gas than experiments do, and was off by 0.38 eV on average (76% of their mean size, or 3.7 decades in a rate at 250 °C), and rev-vdW-DF2 by 0.30 eV (59%). A second check judged r²SCAN+rVV10's mean errors by pass marks that we fixed beforehand. Its measurements are mostly of small molecules, and its desorptions mostly of weakly bound ones, near 200 K. The 55 free-energy barriers to desorption from metals were 22% off, mostly too high, which passes, but is no better than guessing one value for all (rev-vdW-DF2 was 30% off, mostly too low, and misses). Without Au and Ag r²SCAN+rVV10's error is 32%, which would miss. The 31 on bare oxides and graphite were 18% off, which passes (rev-vdW-DF2 was 29% off, and misses). The 20 prefactors of desorption were 1.5 decades off, mostly too high, which only just passes, but is no better than guessing one value for all. The 16 free-energy barriers to a first reaction on metals were 26% off, mostly too low, which misses (rev-vdW-DF2 was 26% off, mostly too low, and misses). The 14 free-energy barriers to a layer's decomposition on metals were 51% off, mostly too high, which misses, and is no better than guessing one value for all (rev-vdW-DF2 was 50% off, and misses). The worst was four times too high, in a perfect layer that left its fragments no free site, and 3 more layers gave no value. The 10 chances that a precursor reacts at a collision were 4.2 decades off, too high in 8, which misses, and is no better than guessing one value for all (rev-vdW-DF2 was 4.0 decades off, too high in 8, and misses). About half of those references are our estimates from the dose that saturates a face, whereas the calculation is for its best site. The 12 chances that H₂ or CH₄ reacts at a collision with a metal were 1.6 decades off, too high in 12, which passes (rev-vdW-DF2 was 1.0 decades off, too high in 10, and passes). The 43 full layers' densities were 27% off, which misses. On metals the outcome was right for 42 of 43 molecules that react on heating, and 18 of 27 that leave whole, which misses. Another 5 of its slowest cases hadn't ended. No rate was checked for a precursor of Mo, Ru or Hf, on a native oxide, or for any precursor on a layer. These are calculated steps on ideal slabs, and no forecast of whether or where a film grows, even where the methods agree. A rule that we built on such steps called 22 of 50 published cases of selective deposition rightly (44%), where always saying “no selectivity” gets 25."], "members": [{"member": "AcOH [acetic acid]", "note": "AcOH + OH* → C₂H₃O₂* + H₂O, up to 3.9 per nm².", "r²SCAN+rVV10": -0.37, "rev-vdW-DF2": -0.33, "optB88-vdW": -0.42, "HSE06-D3(BJ)": -0.37, "ωB97M-V": -0.38}, {"member": "BuPO₃H₂ [butylphosphonic acid]", "note": "BuPO₃H₂ + OH* → PC₄H₁₀O₃* + H₂O, up to 4.7 per nm². Its own record lists a doubt.", "r²SCAN+rVV10": -1.22, "rev-vdW-DF2": -1.09, "optB88-vdW": -1.31, "HSE06-D3(BJ)": -1.34, "ωB97M-V": -1.3}, {"member": "BuSH [butanethiol]", "note": "BuSH + OH* → C₄H₉S* + H₂O, up to 3.1 per nm². Its own record lists a doubt.", "r²SCAN+rVV10": -0.02, "rev-vdW-DF2": -0.04, "optB88-vdW": -0.18, "HSE06-D3(BJ)": -0.25, "ωB97M-V": -0.03}, {"member": "EtOH [ethanol]", "note": "EtOH + OH* → C₂H₅O* + H₂O, up to 4.7 per nm².", "r²SCAN+rVV10": -0.23, "rev-vdW-DF2": -0.23, "optB88-vdW": -0.31, "HSE06-D3(BJ)": -0.27, "ωB97M-V": -0.25}, {"member": "Si(nPr)(OMe)₃ [trimethoxy(propyl)silane]", "note": "Si(nPr)(OMe)₃ + H* → SiC₅H₁₃O₂* + CH₄O, up to 1.6 per nm².", "r²SCAN+rVV10": -1.16, "rev-vdW-DF2": -1.04, "optB88-vdW": -1.3, "HSE06-D3(BJ)": -1.36, "ωB97M-V": -1.23}, {"member": "SiMe₃(NMe₂) [(dimethylamino)trimethylsilane]", "note": "SiMe₃(NMe₂) + H* → SiC₃H₉* + C₂H₇N, up to 3.9 per nm².", "r²SCAN+rVV10": -1.03, "rev-vdW-DF2": -0.91, "optB88-vdW": -1.1, "HSE06-D3(BJ)": -1.15, "ωB97M-V": -1.1}, {"member": "aniline", "note": "aniline + OH* → C₆H₆N* + H₂O, up to 3.9 per nm². Its own record lists a doubt.", "r²SCAN+rVV10": 0.15, "rev-vdW-DF2": 0.15, "optB88-vdW": -0.01, "HSE06-D3(BJ)": -0.04, "ωB97M-V": 0.06}, {"member": "hexyne [3-hexyne]", "note": "hexyne + H* → C₆H₁₁*, up to 3.1 per nm². Its own record lists a doubt.", "r²SCAN+rVV10": -1.88, "rev-vdW-DF2": -1.78, "optB88-vdW": -1.97, "HSE06-D3(BJ)": -1.99, "ωB97M-V": -1.8}, {"member": "pyridine", "note": "pyridine → pyridine*, up to 1.6 per nm². Its own record lists a doubt.", "r²SCAN+rVV10": -1.4, "rev-vdW-DF2": -1.28, "optB88-vdW": -1.48, "HSE06-D3(BJ)": -1.43, "ωB97M-V": -1.46}]}]}